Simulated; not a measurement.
{"formula": "Zn2(TeO3)Br2", "space_group": "Pccn", "property": "barrier to an ion's migration", "of": {"ion": "Zn", "charge": 2, "mechanism": "vacancy", "path": "the easiest that leads in all three directions"}, "method": {"name": "r²SCAN+rVV10 in a supercell, on paths from nudged elastic bands in the learned potential PET-MAD", "program": "The DFT code, with UPET 0.3.1 and ASE 3.30 for the paths", "known_error": "For doubly charged ions in crystals without moments we have compared only four barriers with measurements, which plain r²SCAN missed by 0.1 to 0.3 eV, three of them too low."}, "notes": ["The barrier is the least energy, above the lowest form of one isolated vacancy, at which the hops that were found join into one network in three directions. The energy to make the vacancy, its binding to other defects, and zero-point motion are left out.", "The supercell has 128 atoms and repeats every 13.0 Å, with the crystal's lattice held. The vacancy is made by removing Zn²⁺, against a uniform background charge, so no polaron goes with it.", "The potential's own figures and the size corrections come from structures that the learned potential PET-MAD relaxed and DFT didn't. The potential was trained on r²SCAN, and has no notion of charge.", "Each energy has its own size correction, for the strain between the defect and its periodic copies, which the potential finds in a cell of 256 atoms.", "An element's sites are numbered in the order in which the structure lists them.", "The search follows a limited number of forms and hops, and can miss a lower path.", "Fixed settings of the search for hops, unless a run says otherwise: BFGS relaxes the defect's forms to 0.015 eV/Å or for 150 steps, whichever comes first. Each hop is first relaxed halfway along, in up to 5 of the roomiest ways past the atoms in between. Only hops that may bear on a barrier, and a few more, get a band, by one of those ways. Another way gets one only if its middle lies below that band's top, so a lower way can be missed. A band starts with 5 to 9 images between its ends, and has springs of 1 eV/Å² and the improved tangent. FIRE moves it to 0.3 eV/Å or for 25 steps, and then, with its top image climbing and looser limits for the others, to 0.04 eV/Å or for 80 steps. A band that passes a resting place is split there. A top image that hasn't settled is then moved on its own, by BFGS. A hop is given up if its ends relax to other places, if over 0.12 eV/Å is left on its top image, or if an atom jumps over 2.2 Å between images. In a larger cell BFGS relaxes each form and saddle to 0.01 eV/Å or for 110 steps, with a saddle kept from moving along its unstable mode, or along its band if none is found. It counts as lost there if its fastest atom's distance to one of its 4 nearest neighbours changes by over 0.3 Å. Any band still running 120 minutes into the search is stopped, and so is any relaxation at 180 minutes.", "Fixed settings of the denser bands in PET-MAD: up to 12 hops that still have no saddle, and may decide the easiest path or the barrier that was asked for, get such bands from two starts, and keep the lower. Those have 7 to 35 images between their ends, whatever number the run has set, and springs of 5 eV/Å². FIRE moves them whole for up to 250 steps, and only then do their top images climb, by BFGS. They are given up 220 minutes into the search, and in this potential the search's other two limits on time are 180 minutes longer than usual.", "Fixed settings of DFT's correction of a hop: it takes up to 10 quasi-Newton steps, which start from the potential's force constants and move no atom over 0.2 Å. They end once the next is predicted to change the energy by under 0.02 eV, or 0.06 after the last that is allowed, and that change is added. A saddle whose first forces reach 0.15 eV/Å (rms) is also tested by a step off it, if any step is left.", "The values leave out spin–orbit coupling.", "The remaining notes are on the crystal's structure and ground state.", "The gap in r²SCAN+rVV10 is typically 20 to 30% too narrow, by our tests.", "With spin–orbit coupling a gap in r²SCAN+rVV10 is usually too narrow, so it needn't be nearer the real one than the gap without."], "caution": "Some of these results are doubtful; see the notes after them.", "values": {"barrier_in_all_three_directions_eV": 2.12, "hops_calculated_in_DFT": [{"between": "Zn1 and Zn1", "length_Å": 5.94, "direction": "in the bc plane", "saddle_above_the_lowest_form_eV": 2.12}], "neighbours_of_the_moving_ion": {"at_the_limiting_saddle": "3 Br at 2.30 to 2.45 Å", "nearest_other_atom_there": "Br at 3.39 Å", "nearest_Br_there_had_they_not_moved": "2.39 to 2.61 Å", "nearest_Br_when_it_is_on_its_lattice_site": "2 at 2.35 to 2.42 Å"}, "size_correction_in_the_barrier_eV": 0.17, "by_the_learned_potential_alone": {"barrier_in_all_three_directions_eV": 2.14, "energies_along_the_limiting_hop_without_size_correction_eV": [0.06, 0.69, 1.38, 1.96, 1.71, 1.97, 1.57, 1.09, 0.31, 0.15, 0.05], "limiting_hop_bows_by_Å": 1.8}}, "structure": {"cell": {"a": 10.487, "b": 15.97, "c": 7.647}, "sites": [["Zn", "8e", 0.0089, 0.1078, 0.1591], ["Zn", "8e", 0.2361, 0.0237, 0.3998], ["Te", "8e", 0.0286, 0.0945, 0.7104], ["Br", "8e", 0.0877, 0.2122, 0.3471], ["Br", "8e", 0.2078, 0.6287, 0.4423], ["O", "8e", 0.0575, 0.0108, 0.3065], ["O", "8e", 0.0893, 0.0778, 0.94], ["O", "8e", 0.1895, 0.0535, 0.6447]], "relaxed_in": "r²SCAN+rVV10", "starting_structure": "a measured one from the Crystallography Open Database"}, "ground_state": {"method": "r²SCAN+rVV10", "program": "dft", "energy_above_hull_meV_per_atom": 0, "magnetic_order": "none"}, "notes_on_the_results": {"notes": ["As the potential relaxes it, without DFT, the vacancy is split, with one Zn between two empty sites, Zn1 and Zn2, that lie 3.30 Å apart (that Zn has 3 O at 1.91 to 1.99 Å and 1 Br at 2.35 Å). It is 0.15 eV higher at Zn1 and 0.19 eV higher at Zn2.", "The path also needs 4 other kinds of hop, with lower saddles, which this calculation left to the potential. The search tries no hop longer than 6.3 Å, and the 2.12 eV hop is nearly that long, so it may have missed a lower path.", "In the potential, and before any correction for the cell's size, the limiting hop has a resting place on the way, 0.26 eV below the saddle.", "On the potential's vacancy and saddle, r²SCAN+rVV10 found forces of 0.06 eV/Å (rms). Relaxing them in r²SCAN+rVV10 moved atoms by up to 0.08 Å. That took 1 step for the vacancy and 1 step for the saddle.", "Of 27 candidate hops, the potential has a finished band for 23. With no correction for the cell's size, it has the limiting hop's top at 1.97 eV. The lowest hops that this calculation left to the potential are one from the split form on Zn1/Zn2 to Zn2, of 1.30 Å, with its top at 0.18 eV; one from the split form on Zn1/Zn2 to Zn1, of 2.27 Å, at 0.28 eV; one from Zn1 to Zn2, of 3.59 Å, at 0.61 eV. Those with no finished band include one from the split form on Zn1/Zn2 to the split form on Zn1/Zn2, in which 3 atoms move, by 4.73, 2.27 and 1.30 Å, whose roughly relaxed middle lies at 0.85 eV.", "The easiest path, which crosses the crystal along c, takes 0.61 eV, by a calculation that rests partly on structures which only the potential relaxed.", "To the potential this lattice is squeezed, with a mean pressure of 0.9 GPa, which can shift its own values.", "In the supercell the potential has 0.61 eV for the saddle that limits its own easiest path, and on the same structures, with no atom moved, a second potential, PET-OMat, has 0.62 eV.", "The remaining notes are on the crystal's structure and ground state.", "The ground state's band edges weren't searched for again with spin–orbit coupling, so its gap with that may be too wide."]}, "run_times": {"this_property": ["The learned potential PET-MAD, relaxations and nudged elastic bands for a vacancy's hops, then single points of the smaller cell in PET-OMat (127 atoms, at least 23 paths, minima and saddles relaxed again with 255 atoms): 3.9 h on 16 vCPUs (AMD EPYC).", "The learned potential PET-MAD, finite-difference Hessian to precondition DFT's steps, 2 runs (127 atoms): 2.5 min each on 4 vCPUs (AMD EPYC).", "r²SCAN+rVV10 single point, 4 runs (127 atoms, 1 k-point, charged cell): 32 to 34 s each on 16 vCPUs (Intel Xeon), summing to 2.2 min.", "Together these used 63 vCPU-hours."]}}